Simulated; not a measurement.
{"formula": "SiO2", "space_group": "R-3", "property": "Seebeck coefficient against doping and temperature", "of": {"carriers": "electrons"}, "method": {"name": "Boltzmann equation at a constant relaxation time, on HSE06's bands with spin–orbit coupling, as our own script fitted them to its levels and r²SCAN's", "program": "The DFT code and BoltzTraP2 26.3.1", "known_error": "In our only tests with gaps over 1 eV in r²SCAN, on three oxides and TiCoSb, whose gaps reach 2.2 eV, it fell short of all 14 measured coefficients, typically by a third."}, "notes": ["BoltzTraP2 interpolated the bands from 56 k-points that symmetry leaves distinct, and misses further points near the edges by about 1 meV.", "Each mass is that of one parabolic band with as many electrons and the same conductivity or Seebeck coefficient.", "The values without an axis are for grains of all orientations side by side.", "While one sign of carrier conducts, the coefficient depends on how the relaxation time changes with energy, and not on its length. The second set of values has scattering in proportion to the density of states, which in doped crystals missed measurements by more, nearly always falling short, and sometimes had the wrong sign.", "The highest power factor is sought among the dopings of 10¹⁷ to 10²¹ per cm³ that give the coefficient the carriers' own sign, and leave the Fermi level within 0.5 eV of the gap.", "Doping only moves the Fermi level in the static crystal's bands, which is crude at 10²¹ per cm³. Phonon drag and polarons are left out, and whether the crystal can be so doped or so heated isn't calculated.", "The remaining notes are on the crystal's structure and ground state.", "The gap in r²SCAN is typically 20 to 30% too narrow, by our tests."], "caution": "Some of these results are doubtful; see the notes after them.", "values": {"net_doping_per_cm3": [1e+18, 1e+19, 1e+20, 1e+21], "seebeck_coefficient_microvolt_per_K": {"300 K": [-430, -238, -83, null], "600 K": [-521, -325, -144, null], "900 K": [-573, -376, -187, null]}, "seebeck_coefficient_with_scattering_by_density_of_states_microvolt_per_K": {"300 K": [-379, -193, -59, null], "600 K": [-474, -279, -109, null], "900 K": [-526, -330, -147, null]}, "seebeck_coefficient_by_axis_microvolt_per_K": {"a": {"300 K": [-430, -238, -84, null], "600 K": [-521, -325, -144, null], "900 K": [-574, -376, -188, null]}, "c": {"300 K": [-430, -238, -83, null], "600 K": [-520, -324, -143, null], "900 K": [-572, -375, -187, null]}}, "conductivity_over_relaxation_time_1e18_per_ohm_m_s": {"300 K": [0.045, 0.45, 4.5, null], "600 K": [0.045, 0.45, 4.5, null], "900 K": [0.044, 0.44, 4.4, null]}, "conductivity_over_relaxation_time_by_axis_1e18_per_ohm_m_s": {"a": {"300 K": [0.045, 0.45, 4.5, null], "600 K": [0.045, 0.45, 4.5, null], "900 K": [0.044, 0.44, 4.4, null]}, "c": {"300 K": [0.045, 0.45, 4.5, null], "600 K": [0.045, 0.45, 4.4, null], "900 K": [0.044, 0.44, 4.4, null]}}, "fermi_level_above_the_conduction_band_bottom_eV": {"300 K": [-0.06, 0.0, 0.12, null], "600 K": [-0.18, -0.06, 0.11, null], "900 K": [-0.32, -0.14, 0.08, null]}, "conductivity_mass_in_electron_masses": {"300 K": [0.62, 0.62, 0.63, null], "600 K": [0.63, 0.63, 0.63, null], "900 K": [0.63, 0.64, 0.64, null]}, "seebeck_mass_in_electron_masses": {"300 K": [0.61, 0.62, 0.63, null], "600 K": [0.62, 0.62, 0.62, null], "900 K": [0.62, 0.62, 0.62, null]}, "highest_power_factor_over_relaxation_time_1e10_W_per_m_K2_s": {"300 K": 3.3, "600 K": 9.2, "900 K": 17}, "doping_at_that_power_factor_per_cm3": {"300 K": 4e+19, "600 K": 1e+20, "900 K": 2e+20}, "seebeck_coefficient_at_that_power_factor_microvolt_per_K": {"300 K": -129, "600 K": -136, "900 K": -135}, "gap_of_these_bands_eV": 7.44}, "structure": {"cell": {"a": 12.51, "c": 7.118}, "sites": [["Si", "18f", 0.0186, 0.2512, 0.036], ["O", "18f", 0.022, 0.7268, 0.7597], ["O", "18f", 0.0946, 0.8673, 0.0637]], "relaxed_in": "r²SCAN", "starting_structure": "a calculated one from the Materials Project"}, "ground_state": {"method": "r²SCAN", "program": "dft", "energy_above_hull_meV_per_atom": 16, "magnetic_order": "none"}, "notes_on_the_results": {"notes": ["The bands are r²SCAN's, corrected by a fit to HSE06's own levels at 36 k-points. Near the edges the fit misses a point that is left out of it by about 1 meV, on average.", "The bands have a gap of 7.44 eV, against a gap of 6.44 eV in r²SCAN with spin–orbit coupling.", "Within 0.3 eV of their bottom, the conduction bands have minima at Γ (one valley).", "A null Seebeck coefficient at one doping is where the Fermi level would lie over 0.5 eV beyond the gap, which wasn't calculated.", "The remaining notes are on the crystal's structure and ground state.", "The crystal lies 16 meV per atom above another structure of this formula, a measured one (COD 9005017) in space group P3_221."]}, "run_times": {"this_property": ["r²SCAN+SOC single point with band energies, 3 runs (18 atoms, 28 k-points): from 22 s (bands at 28 k-points) to 47 s (bands at 68 k-points) on 16 vCPUs (Intel Xeon), summing to 1.7 min.", "Gaussian-process model of a hybrid's correction to the bands, 3 runs: 1 to 2 s each on 4 vCPUs (AMD EPYC), summing to 4 s.", "HSE06+SOC single point with band energies, 2 runs (18 atoms, 3×3×3 k-mesh, light settings): 85 s (bands at 12 k-points) and 5.6 min (bands at 18 k-points) on 16 vCPUs.", "BoltzTraP2, band interpolation and Boltzmann transport (18 atoms, 10 bands, 56 irreducible k-points): 3 s on 4 vCPUs (AMD EPYC).", "BoltzTraP2, band interpolation and search for valleys (18 atoms, 10 bands, 56 irreducible k-points): 2 s on 4 vCPUs (AMD EPYC).", "Together these used 2.3 vCPU-hours."]}}